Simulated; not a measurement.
{"formula": "Nb3I7Br", "space_group": "Cm", "property": "one free layer's structure and bands, and the energy to peel it off the crystal", "method": {"name": "r²SCAN+rVV10, with HSE06 for the gap that is marked so", "program": "dft", "known_error": "Layers with moments or a Hubbard U are all but untested against measurement, and in our tests of r²SCAN+rVV10 on others its exfoliation energies lay within the wide scatter of measurements for three crystals and 35% under the one measurement for a fourth, the gaps of 11 monolayers were on average a fifth narrower than tunnelling spectra give on a substrate (which itself narrows them), and the ionisation energies of three dichalcogenides were within 0.15 eV of the usual values on a substrate, so that with the narrow gaps their affinities came out 0.4 to 0.6 eV too large, while wide-gap BN's ionisation energy was 1.5 eV too small. Those tests were all without HSE06."}, "notes": ["A layer's two faces differ, and the crystal's layers all point one way, so the free layer's energy includes that of the field across it, which the crystal lacks.", "The layer is polar, so its ionisation energies and affinities are for its lower face and then its upper one, by the heights in its structure.", "The layer's other figures leave out spin–orbit coupling.", "The free layer keeps the order of spins that it has within the crystal, though the crystal as a whole is antiferromagnetic, and no other was tried.", "The shortest contact between the crystal's layers is I–Br.", "The layer was relaxed with about 14 Å of vacuum between its images, keeping its symmetry, and wasn't tested for distortions or unstable vibrations. Its cell is converged to about 0.3% by its stress, with any steps made between relaxations in fixed cells.", "The space group and the ground state are the bulk crystal's, as are the sizes of the errors in the later notes, though their warnings about the method hold for the layer too.", "The remaining notes are on the crystal's structure and ground state.", "r²SCAN+rVV10 can choose the wrong magnetic order, or give one to a crystal that really has none."], "caution": "Some of these results are doubtful; see the notes after them.", "structure": {"free_layer": {"layer_group_in_its_standard_setting": "p3m1", "cell": {"a": 7.582, "b": 7.582, "gamma": 120.0}, "columns": ["element", "x", "y", "height_Å", "moment_within_its_sphere_μB"], "atoms": [["Nb", 0.2597, 0.1299, -0.018, -0.19], ["Nb", 0.8701, 0.1299, -0.018, -0.19], ["Nb", 0.8701, 0.7403, -0.018, -0.19], ["I", 0.1664, 0.3329, -1.931, -0.02], ["I", 0.1664, 0.8336, -1.931, -0.02], ["I", 0.6671, 0.8336, -1.931, -0.02], ["I", 0.6667, 0.3333, -1.468, 0.01], ["I", 0.0059, 0.5029, 1.536, 0.0], ["I", 0.4971, 0.5029, 1.536, 0.0], ["I", 0.4971, 0.9941, 1.536, 0.0], ["Br", 0.0, 0.0, 1.931, 0.01]], "relaxed_in": "r²SCAN+rVV10"}, "bulk_crystal": {"cell": {"a": 13.133, "b": 7.582, "c": 9.521, "beta": 132.93}, "sites": [["Nb", "2a", 0, 0, 0], ["Nb", "4b", 0.1951, 0.1947, 0.0014], ["I", "2a", 0.4313, 0, 0.275], ["I", "2a", 0.5173, 0, 0.781], ["I", "2a", 0.9, 0, 0.21], ["I", "4b", 0.1807, 0.2499, 0.2735], ["I", "4b", 0.2698, 0.2455, 0.7761], ["Br", "2a", -0.0072, 0, 0.7212]], "relaxed_in": "r²SCAN+rVV10", "starting_structure": "a calculated one from the Alexandria database"}}, "values": {"exfoliation_energy_meV_per_Å2": 16.4, "exfoliation_energy_meV_per_atom": 74, "exfoliation_energy_from_a_better_stacking_meV_per_Å2": 16.7, "layer_band_gap_eV": 0.49, "layer_gap_is_direct": false, "layer_least_direct_gap_within_one_spin_eV": 0.7, "layer_valence_top_at": "K", "layer_conduction_bottom_at": "Γ", "layer_band_gap_hse06_eV": 1.0, "layer_band_gap_with_spin_orbit_eV": 0.48, "layer_ionisation_energy_eV": [4.55, 4.88], "layer_electron_affinity_eV": [4.05, 4.38], "layer_step_in_vacuum_level_eV": 0.33, "layer_magnetic_order": "ferromagnetic", "layer_net_moment_μB_per_formula_unit": 1.0, "layer_thickness_between_outermost_nuclei_Å": 3.86, "layer_strain_when_freed_percent": 0.0, "layer_spacing_in_the_crystal_Å": 6.97, "shortest_contact_between_layers_Å": 3.84}, "ground_state": {"method": "r²SCAN+rVV10", "program": "dft", "energy_above_hull_meV_per_atom": 17, "magnetic_order": "antiferromagnetic"}, "notes_on_the_results": {"notes": ["Those differ slightly, which adds to the error of any difference between the runs, and can by itself fail a check.", "By an estimate from runs of rigid layers, the crystal would gain 0.3 meV/Å² by sliding its layers to another stacking.", "The edges of the layer's gap belong to opposite spins.", "Where the edges lie is less sure than the gap, since other valleys may come close.", "In HSE06, by the DFT code, at the same positions and without spin–orbit coupling or a dipole correction, the layer's gap is 1.00 eV. The crystal's gap in HSE06 is 0.91 eV.", "In the DFT code's r²SCAN+rVV10, with no dipole correction, the layer's gap is 0.48 eV with spin–orbit coupling and 0.49 eV without. The run with the coupling was started with the spins along the layer's normal.", "The remaining notes are on the crystal's structure and ground state.", "In r²SCAN+rVV10, a gap as narrow as this crystal's is often half the real one, or less."]}, "run_times": {"this_property": ["r²SCAN+rVV10 single point, 7 runs (22 atoms, 48 k-points, spin-polarised): 20 to 98 s each on 16 vCPUs, summing to 7.6 min.", "r²SCAN+rVV10 single point, 2 runs (11 atoms, 16 k-points, spin-polarised, cell with vacuum): 28 to 60 s each on 4 vCPUs (Intel Xeon).", "r²SCAN+rVV10 relaxation in a fixed cell, 3 runs (11 atoms, 16 k-points, spin-polarised, cell with vacuum): from 30 s to 37 s (both of those: 5 steps) on 16 vCPUs (Intel Xeon), summing to 99 s.", "r²SCAN+rVV10 single point with band energies, 5 runs (11 atoms, spin-polarised, cell with vacuum): from 22 s (16 k-points, bands at 14 k-points) to 61 s (16 k-points, bands at 33 k-points) on 16 vCPUs (Intel Xeon), summing to 3.3 min.", "HSE06 single point with band energies (11 atoms, 9 k-points, bands at 3 k-points, spin-polarised, cell with vacuum): 66 s on 16 vCPUs (AMD EPYC).", "PBEsol+U single point, 2 runs (4 k-points, spin-polarised): 34 s (11 atoms, cell with vacuum) and 46 s (22 atoms) on 4 vCPUs (Intel Xeon).", "HSE06 single point (11 atoms, 9 k-points, spin-polarised, cell with vacuum): 68 s on 16 vCPUs (Intel Xeon).", "HSE06 single point (22 atoms, 16 k-points, spin-polarised): 40 s on 32 vCPUs (AMD EPYC).", "HSE06 single point with band energies (22 atoms, 16 k-points, bands at 5 k-points, spin-polarised): 20 min on 32 vCPUs (Intel Xeon).", "PBEsol+U search for the lowest filling of the orbitals (22 atoms, 4 k-points, spin-polarised, light settings): 21 min on 4 vCPUs (Intel Xeon).", "PBEsol+U single point (22 atoms, 4 k-points, spin-polarised): 28 s on 4 vCPUs (Intel Xeon).", "r²SCAN+rVV10+SOC single point with band energies (11 atoms, 36 k-points, bands at 12 k-points, cell with vacuum): 61 s on 16 vCPUs (Intel Xeon).", "Together these used 17 vCPU-hours."]}}